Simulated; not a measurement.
{"formula": "Sb3SBr7", "space_group": "Cm", "property": "Mössbauer parameters", "of": {"nucleus": "121Sb"}, "method": {"name": "r²SCAN+rVV10", "program": "dft", "known_error": "In our tests its isomer shifts missed 16 measured ones by 0.5 mm/s on average, and its quadrupole couplings missed 83 measured ones of various elements, three of them Sb's, by 10% in the median."}, "notes": ["The parameters are for atoms at rest. Velocities are for the γ ray of 37.13 keV. The coupling is eQVzz, for the ground level's tabulated quadrupole moment Q of −543 mb (Stone, IAEA, INDC(NDS)-0833, 2021). A site's number counts its element's sites in the structure's order.", "The isomer shift is against InSb, from the density at the nucleus by a straight line that is fitted to the measured shifts of 16 sites. In our tests that line put InSb itself at +0.47 mm/s, and not at zero. How well it ranks similar crystals hasn't been tested.", "Spin–orbit coupling is left out, which can move the gradients at and beside Sb. In our tests it moved some heavy elements' by next to nothing, and Bi's in Bi₂Se₃ by over half.", "The remaining notes are on the crystal's structure and ground state.", "The gap of a halide in r²SCAN+rVV10 is typically 25 to 35% too narrow, by our tests."], "values": {"sites": {"Sb1": {"isomer_shift_mm_per_s": -7.72, "quadrupole_coupling_mm_per_s": 5.82, "Vzz_1e21_V_per_m2": -13.3, "asymmetry": 0.25, "Vzz_axis": "at 35° to its shortest bond (to S)"}, "Sb2": {"isomer_shift_mm_per_s": -8.51, "quadrupole_coupling_mm_per_s": 3.63, "Vzz_1e21_V_per_m2": -8.28, "asymmetry": 0.59, "Vzz_axis": "at 35° to its shortest bond (to Br)"}}, "mean_isomer_shift_mm_per_s": -8.25}, "structure": {"cell": {"a": 12.54, "b": 8.013, "c": 9.503, "beta": 131.22}, "sites": [["Sb", "2a", 0, 0, 0], ["Sb", "4b", 0.2572, 0.2432, 0.4759], ["S", "2a", 0.0639, 0, 0.315], ["Br", "2a", 0.4721, 0, 0.6537], ["Br", "2a", 0.5527, 0, 0.3198], ["Br", "2a", 0.9823, 0, 0.6449], ["Br", "4b", 0.2449, 0.2594, 0.1929], ["Br", "4b", 0.313, 0.2605, 0.8652]], "relaxed_in": "r²SCAN+rVV10", "starting_structure": "a calculated one from the Alexandria database"}, "ground_state": {"method": "r²SCAN+rVV10", "program": "dft", "energy_above_hull_meV_per_atom": 34, "magnetic_order": "none"}, "notes_on_the_results": {"notes": ["By Löwdin's projections, Sb1's valence shell holds 1.92 s and 2.22 p electrons, of which the p orbital along the axis of Vzz holds 0.81 electrons, and the two across it 0.71 each on average; Sb2's valence shell holds 1.95 s and 2.19 p electrons, of which the p orbital along the axis of Vzz holds 0.77 electrons, and the two across it 0.71 each on average. These counts move charge from anions to cations, so they compare only between sites with like neighbours, and to about 0.03 electron. In our tests an imbalance of under 0.2 electron followed the gradient poorly. In a few test crystals an s electron was worth about −19 mm/s of shift, and a p electron +1."]}, "run_times": {"this_property": ["r²SCAN+rVV10 single point with electric field gradients (11 atoms, 108 k-points): 19 s on 16 vCPUs (Intel Xeon).", "r²SCAN+rVV10 single point (11 atoms, 108 k-points): 28 s on 16 vCPUs (Intel Xeon).", "Together these used 13 vCPU-minutes."]}}